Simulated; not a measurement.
{"formula": "Zr3Ru4Ga", "space_group": "P4/mmm", "property": "plasma frequency and Fermi velocity", "method": {"name": "r²SCAN", "program": "The DFT code and BoltzTraP2 26.3.1", "known_error": "In our tests on 28 metals, its plasma frequencies missed the measured ones by 13% in the median and were mostly too high, most of all in the magnets Fe and FeSn, at 1.7 and 2.6 times the measured."}, "notes": ["BoltzTraP2 interpolated the bands from 363 irreducible k-points. The sums over the Fermi surface are at 300 K, without spin–orbit coupling. The plasma frequency is Drude's, unscreened. All electrons are taken to have one mean free path λ, which isn't calculated. Correlations that make electrons heavier are left out."], "values": {"plasma_frequency_eV": 4.37, "rms_fermi_velocity_1e5_m_per_s": 7.29, "resistivity_times_mean_free_path_1e-16_ohm_m2": 19.4, "lowest_plasma_frequency_eV": 3.53, "highest_plasma_frequency_eV": 4.73, "resistivity_times_mean_free_path_along_best_axis_1e-16_ohm_m2": 16.8, "resistivity_times_mean_free_path_along_worst_axis_1e-16_ohm_m2": 28.2}, "structure": {"cell": {"a": 3.226, "c": 12.593}, "sites": [["Zr", "1a", 0, 0, 0], ["Zr", "2g", 0, 0, 0.2632], ["Ru", "2h", 0.5, 0.5, 0.1287], ["Ru", "2h", 0.5, 0.5, 0.3866], ["Ga", "1b", 0, 0, 0.5]], "relaxed_in": "r²SCAN", "starting_structure": "a calculated one from the Alexandria database"}, "ground_state": {"method": "r²SCAN", "program": "dft", "energy_above_hull_meV_per_atom": 27, "magnetic_order": "none"}, "notes_on_the_results": {"notes": ["The plasma frequency is 4.73 eV in the ab plane and 3.53 along c, with a root mean square of 4.37. On their own k-mesh, these sums have 0.23 states per eV and atom at the Fermi level.", "The resistivity times λ is 16.8 × 10⁻¹⁶ Ω m² in the ab plane and 28.2 along c, with a harmonic mean of 19.4.", "The remaining notes are on the crystal's structure and ground state.", "The crystal lies 27 meV per atom above another structure of this formula, one built by analogy with a form of Zr₃Ru₄In, in space group R-3m."]}, "run_times": {"this_property": ["r²SCAN single point with band energies, 2 runs (8 atoms, 324 k-points): 15 s (bands at 72 k-points) and 18 s (bands at 168 k-points) on 4 vCPUs (AMD EPYC).", "r²SCAN single point with band energies, 3 runs (8 atoms, 324 k-points): from 9 s (bands at 363 k-points) to 10 s (bands at 320 k-points) on 16 vCPUs (AMD EPYC), summing to 29 s.", "BoltzTraP2, band interpolation and Boltzmann transport, 3 runs (8 atoms, 7 bands): from 8 s (72 irreducible k-points) to 8 s (363 irreducible k-points) on 4 vCPUs (AMD EPYC), summing to 24 s.", "Together these used 12 vCPU-minutes."]}}